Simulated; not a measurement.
{"material": "amorphous Ta₀.₇Sr₀.₃O₂.₀₅ on Ge", "family": "amorphous insulators on silicon, germanium and other cubic channels", "design": {"channel": "Ge", "host": "Ta", "guest": "Sr", "share": 0.3, "nitrogen": 0}, "what": "one periodic stack of amorphous Ta₀.₇Sr₀.₃O₂.₀₅ and Ge(001), with two interfaces", "formula": "Sr12Ta28Ge88O98", "method": "A stack is periodic, with two abrupt interfaces on Ge(001), and has no native oxide, interlayer, hydrogen or fixed charge. The insulator has just enough extra anions to take the electrons of the faces' cut bonds. The insulator was melted and quenched between the faces by the learned potential PET-MAD, with every mass set to 25 u, under restraints that keep the channel whole, its back bonds free of anions, the anions apart and the film unpolarised. Then r²SCAN relaxed it for up to about eight steps at one k-point, with the channel's inner planes held, and lined up the two sides by the potentials at their atoms. The insulator's edges are medians over 6 cells of the glass alone, which PET-MAD quenched and r²SCAN relaxed. They are from PBE0 with 1/ε∞ of exact exchange, in one snapshot of PET-MAD's zero-point and 300 K vibrations. The channel's edges are HSE06's at r²SCAN's lattice, with the valence edge raised as spin–orbit coupling raises r²SCAN's. The code is our DFT code, but for the channel's lattice and spin–orbit shift and the glass's ε∞, which are VASP's.", "check_against_measurements": {"summary": "This method failed its check, against internal photoemission from one group on 12 channels and photoemission from seven groups on silicon. Between channels, a change in the insulator's conduction edge over the channel's valence edge was 0.68 eV off (root mean square), where 0.5 was allowed and predicting no change gives 0.70. A change of insulator was 0.69 eV off for electrons, against 0.64, and 0.87 for holes, against 0.92. Without silica, both were about twice as far off as predicting no change. Against internal photoemission, the conduction edges of insulators other than silica lay 0.5 eV too low on silicon, on average, and 0.5 eV too high on germanium. Barriers for holes were 0.7 eV too high on average, and Al₂O₃'s and HfO₂'s on silicon 0.9 to 2.3 eV too high. Nine of the alloy channels weren't compared, SiGe among them. The channel's gap, which the barrier for electrons subtracts, is unchecked, as are the density, the permittivity and the bonds.", "properties": {}}, "caveats": ["The potential feels no long-range field, and it sets where the ions near the interface end up, and so the interface's dipole. Melting eight pairs again in r²SCAN moved their mean barriers by up to 0.7 eV, and the standard errors leave that out.", "A stack has a gap if r²SCAN gives it over 0.3 eV at its one k-point. The others are averaged in, and the mean is unsound if they are the majority.", "By our own rule, a cell is partly crystallised if its cations' strongest Bragg peak is over half a perfect crystal's. Glassy ones have 0.15 to 0.4 of it, and some lie between.", "The hybrid's gaps of these glasses can miss those of real films by about 2 eV either way. Silica's is 9.9 eV against a measured 8.9 (Afanas'ev and Stesmans, 2000)."], "this_stack": {"electron_barrier_ev": 2.519, "hole_barrier_ev": 2.992, "r2scan_gap_at_one_k_point_ev": 0.81}, "mean_of_all_stacks": {"electron_barrier_ev": 2.226, "hole_barrier_ev": 3.285, "percent_with_a_gap": 100.0}, "partly_crystallised": false, "strongest_bragg_peak_of_the_cations": 0.252, "mean_atom_of_the_channel_faces": {"bonds_to_insulator_anions": 2.0, "bonds_to_insulator_cations": 0.0, "bonds_along_the_face": 0.0, "share_with_under_four_bonds": 0.0}, "largest_force_left_ev_angstrom": 0.264, "quench_ps": 13.8, "structure_from_learned_potential": {"lattice_angstrom": [[11.361, 0.0, 0.0], [0.0, 11.361, 0.0], [0.0, 0.0, 33.503]], "sites_fractional": [["Ge", 0.984, 0.9635, 0.4281], ["Ge", 0.2718, 0.2655, 0.4222], ["Ge", 0.9609, 0.4438, 0.4278], ["Ge", 0.2787, 0.7478, 0.4468], ["Ge", 0.5575, 0.0481, 0.4251], ["Ge", 0.7576, 0.245, 0.4102], ["Ge", 0.4822, 0.4735, 0.424], ["Ge", 0.7646, 0.7654, 0.4223], ["Ge", 0.1215, 0.3711, 0.3821], ["Ge", 0.3843, 0.1191, 0.3839], ["Ge", 0.1366, 0.8526, 0.3896], ["Ge", 0.3698, 0.6297, 0.3881], ["Ge", 0.6205, 0.3753, 0.3776], ["Ge", 0.891, 0.1089, 0.3789], ["Ge", 0.6305, 0.8827, 0.3814], ["Ge", 0.879, 0.6156, 0.3858], ["Ge", 0.0029, 0.2469, 0.3383], ["Ge", 0.246, 0.9923, 0.3435], ["Ge", 0.0042, 0.7472, 0.3423], ["Ge", 0.248, 0.5045, 0.3418], ["Ge", 0.4957, 0.2472, 0.3382], ["Ge", 0.753, 0.0006, 0.3375], ["Ge", 0.4974, 0.7512, 0.3425], ["Ge", 0.7508, 0.5034, 0.3398], ["Ge", 0.125, 0.125, 0.2967], ["Ge", 0.375, 0.375, 0.2967], ["Ge", 0.125, 0.625, 0.2967], ["Ge", 0.375, 0.875, 0.2967], ["Ge", 0.625, 0.125, 0.2967], ["Ge", 0.875, 0.375, 0.2967], ["Ge", 0.625, 0.625, 0.2967], ["Ge", 0.875, 0.875, 0.2967], ["Ge", 0.0, 0.0, 0.2543], ["Ge", 0.25, 0.25, 0.2543], ["Ge", 0.0, 0.5, 0.2543], ["Ge", 0.25, 0.75, 0.2543], ["Ge", 0.5, 0.0, 0.2543], ["Ge", 0.75, 0.25, 0.2543], ["Ge", 0.5, 0.5, 0.2543], ["Ge", 0.75, 0.75, 0.2543], ["Ge", 0.125, 0.375, 0.2119], ["Ge", 0.375, 0.125, 0.2119], ["Ge", 0.125, 0.875, 0.2119], ["Ge", 0.375, 0.625, 0.2119], ["Ge", 0.625, 0.375, 0.2119], ["Ge", 0.875, 0.125, 0.2119], ["Ge", 0.625, 0.875, 0.2119], ["Ge", 0.875, 0.625, 0.2119], ["Ge", 0.0, 0.25, 0.1695], ["Ge", 0.25, 0.0, 0.1695], ["Ge", 0.0, 0.75, 0.1695], ["Ge", 0.25, 0.5, 0.1695], ["Ge", 0.5, 0.25, 0.1695], ["Ge", 0.75, 0.0, 0.1695], ["Ge", 0.5, 0.75, 0.1695], ["Ge", 0.75, 0.5, 0.1695], ["Ge", 0.125, 0.125, 0.1272], ["Ge", 0.375, 0.375, 0.1272], ["Ge", 0.125, 0.625, 0.1272], ["Ge", 0.375, 0.875, 0.1272], ["Ge", 0.625, 0.125, 0.1272], ["Ge", 0.875, 0.375, 0.1272], ["Ge", 0.625, 0.625, 0.1272], ["Ge", 0.875, 0.875, 0.1272], ["Ge", 0.989, 0.0113, 0.0854], ["Ge", 0.2566, 0.2455, 0.0826], ["Ge", 0.0087, 0.4874, 0.0853], ["Ge", 0.2522, 0.7498, 0.0847], ["Ge", 0.5087, 0.9945, 0.0813], ["Ge", 0.7505, 0.2511, 0.0815], ["Ge", 0.5004, 0.505, 0.0836], ["Ge", 0.749, 0.7503, 0.0857], ["Ge", 0.1372, 0.375, 0.0388], ["Ge", 0.3843, 0.1189, 0.0381], ["Ge", 0.1183, 0.8822, 0.0502], ["Ge", 0.3868, 0.6396, 0.0394], ["Ge", 0.6232, 0.3791, 0.0403], ["Ge", 0.8801, 0.134, 0.0356], ["Ge", 0.6424, 0.8733, 0.037], ["Ge", 0.8727, 0.6127, 0.0504], ["Ge", 0.0445, 0.2239, 0.994], ["Ge", 0.2373, 0.9907, 0.0029], ["Ge", 0.9989, 0.7411, 0.0146], ["Ge", 0.2793, 0.4973, 0.9976], ["Ge", 0.4779, 0.2807, 0.997], ["Ge", 0.7592, 0.0034, 0.9906], ["Ge", 0.5287, 0.7465, 0.989], ["Ge", 0.7332, 0.5301, 0.0024], ["O", 0.2457, 0.7714, 0.6519], ["O", 0.9919, 0.2601, 0.5252], ["Sr", 0.0456, 0.746, 0.8322], ["O", 0.4831, 0.1966, 0.5428], ["O", 0.7698, 0.1653, 0.7202], ["Sr", 0.5755, 0.6117, 0.7105], ["O", 0.6202, 0.7171, 0.5994], ["O", 0.069, 0.8072, 0.9237], ["O", 0.2018, 0.228, 0.4691], ["O", 0.2362, 0.5411, 0.5785], ["Sr", 0.8466, 0.098, 0.514], ["Ta", 0.6052, 0.802, 0.8859], ["Ta", 0.1245, 0.3299, 0.5052], ["O", 0.8811, 0.362, 0.7755], ["O", 0.5255, 0.5432, 0.6388], ["Ta", 0.856, 0.5436, 0.7723], ["O", 0.5823, 0.1953, 0.8748], ["Ta", 0.2047, 0.7339, 0.9446], ["O", 0.2462, 0.7043, 0.8885], ["Ta", 0.4948, 0.3586, 0.6489], ["O", 0.1634, 0.2727, 0.6485], ["Ta", 0.7812, 0.5725, 0.9025], ["O", 0.8516, 0.1731, 0.8533], ["Sr", 0.154, 0.9624, 0.5268], ["Ta", 0.7542, 0.026, 0.6974], ["Ta", 0.6647, 0.1011, 0.8324], ["O", 0.0353, 0.2856, 0.9481], ["Ta", 0.8992, 0.8385, 0.9222], ["O", 0.4861, 0.5872, 0.5491], ["O", 0.0167, 0.0278, 0.4731], ["O", 0.0376, 0.4472, 0.6111], ["O", 0.4876, 0.904, 0.6155], ["O", 0.6703, 0.9137, 0.6548], ["Ta", 0.6592, 0.8773, 0.5997], ["O", 0.02, 0.4425, 0.4763], ["O", 0.3255, 0.9916, 0.6741], ["O", 0.8051, 0.5245, 0.9552], ["O", 0.5784, 0.397, 0.6933], ["Ta", 0.4417, 0.8884, 0.5017], ["O", 0.6644, 0.0276, 0.5718], ["O", 0.702, 0.8033, 0.8401], ["O", 0.244, 0.7283, 0.8073], ["O", 0.1262, 0.9296, 0.72], ["Ta", 0.5424, 0.1085, 0.9222], ["O", 0.9287, 0.9174, 0.8714], ["O", 0.6235, 0.0456, 0.968], ["O", 0.536, 0.5074, 0.4722], ["Ta", 0.6072, 0.1926, 0.5757], ["Sr", 0.8643, 0.4281, 0.5448], ["O", 0.1491, 0.1009, 0.9785], ["O", 0.4796, 0.3657, 0.7875], ["O", 0.7722, 0.5179, 0.6065], ["O", 0.845, 0.9823, 0.9458], ["O", 0.471, 0.8059, 0.6989], ["Ta", 0.9545, 0.9604, 0.6164], ["Sr", 0.2016, 0.2094, 0.9129], ["O", 0.4246, 0.6161, 0.7747], ["Ta", 0.1868, 0.3947, 0.6055], ["O", 0.2982, 0.8951, 0.4662], ["Ta", 0.1567, 0.6202, 0.5308], ["O", 0.3832, 0.3608, 0.4424], ["O", 0.0958, 0.0912, 0.8688], ["O", 0.0149, 0.8306, 0.6479], ["Sr", 0.9449, 0.6417, 0.6173], ["O", 0.8115, 0.9205, 0.7354], ["O", 0.6315, 0.7835, 0.7629], ["O", 0.7365, 0.2543, 0.5496], ["O", 0.4053, 0.2457, 0.6853], ["O", 0.8256, 0.8461, 0.5999], ["O", 0.5789, 0.0359, 0.7067], ["O", 0.8593, 0.8729, 0.4442], ["O", 0.5573, 0.381, 0.5885], ["O", 0.468, 0.7781, 0.8506], ["O", 0.2223, 0.4703, 0.5063], ["O", 0.1189, 0.0103, 0.6246], ["O", 0.2817, 0.5808, 0.9523], ["O", 0.5548, 0.0488, 0.7989], ["O", 0.101, 0.3496, 0.7267], ["O", 0.0037, 0.6029, 0.5455], ["Ta", 0.6197, 0.5454, 0.5912], ["O", 0.8715, 0.7142, 0.7881], ["O", 0.3174, 0.4288, 0.7252], ["Ta", 0.1751, 0.9059, 0.6655], ["O", 0.521, 0.0097, 0.4743], ["O", 0.3705, 0.5091, 0.8433], ["O", 0.2744, 0.8665, 0.9692], ["O", 0.3869, 0.0851, 0.9231], ["O", 0.1985, 0.7626, 0.5531], ["O", 0.7838, 0.4143, 0.8827], ["O", 0.6913, 0.2526, 0.8096], ["Sr", 0.5744, 0.2321, 0.7404], ["O", 0.0239, 0.5314, 0.7785], ["Ta", 0.5827, 0.6463, 0.5042], ["O", 0.6276, 0.6106, 0.8856], ["Ta", 0.483, 0.9405, 0.671], ["O", 0.8448, 0.3405, 0.4409], ["O", 0.2762, 0.999, 0.7879], ["O", 0.7444, 0.7683, 0.9197], ["Ta", 0.063, 0.3565, 0.7799], ["O", 0.784, 0.5639, 0.7253], ["O", 0.9016, 0.7843, 0.977], ["Sr", 0.3692, 0.7181, 0.5972], ["O", 0.2042, 0.3035, 0.5579], ["O", 0.9114, 0.6619, 0.8873], ["O", 0.5137, 0.788, 0.9375], ["O", 0.8618, 0.0497, 0.6519], ["O", 0.5763, 0.8093, 0.5273], ["O", 0.5687, 0.2078, 0.6322], ["O", 0.3566, 0.3682, 0.98], ["Ta", 0.9726, 0.0538, 0.8387], ["Ta", 0.1463, 0.0412, 0.7627], ["Ta", 0.8397, 0.3371, 0.8336], ["Ta", 0.2467, 0.2919, 0.6959], ["O", 0.7012, 0.5692, 0.5333], ["O", 0.682, 0.7023, 0.461], ["O", 0.2176, 0.1576, 0.7277], ["O", 0.6125, 0.9763, 0.8845], ["O", 0.5437, 0.2594, 0.9495], ["O", 0.7576, 0.4979, 0.8156], ["O", 0.4203, 0.7211, 0.481], ["O", 0.0522, 0.1739, 0.7901], ["O", 0.0339, 0.9491, 0.7983], ["O", 0.9979, 0.3593, 0.8402], ["Ta", 0.3581, 0.4651, 0.7782], ["O", 0.6724, 0.1481, 0.4419], ["O", 0.1136, 0.6694, 0.9878], ["O", 0.3648, 0.9401, 0.5443], ["O", 0.9669, 0.0004, 0.5631], ["O", 0.2143, 0.3929, 0.7994], ["O", 0.3311, 0.4112, 0.6396], ["O", 0.1663, 0.684, 0.4755], ["Sr", 0.5633, 0.4108, 0.8523], ["Ta", 0.3425, 0.6703, 0.8445], ["Sr", 0.4314, 0.8566, 0.7734], ["O", 0.6117, 0.6142, 0.9857], ["Ta", 0.762, 0.84, 0.7858], ["Sr", 0.4172, 0.3906, 0.5254], ["O", 0.7894, 0.9984, 0.8116]]}, "structure_after_r2scan": {"lattice_angstrom": [[11.361, 0.0, 0.0], [0.0, 11.361, 0.0], [0.0, 0.0, 33.503]], "sites_fractional": [["Ge", 0.9798, 0.9702, 0.4296], ["Ge", 0.2721, 0.2743, 0.4196], ["Ge", 0.9611, 0.45, 0.4259], ["Ge", 0.2445, 0.7632, 0.4337], ["Ge", 0.5597, 0.0454, 0.4247], ["Ge", 0.7536, 0.2514, 0.4098], ["Ge", 0.4828, 0.4788, 0.4257], ["Ge", 0.7589, 0.7699, 0.4252], ["Ge", 0.1205, 0.376, 0.3803], ["Ge", 0.3848, 0.1218, 0.3856], ["Ge", 0.1207, 0.8673, 0.3854], ["Ge", 0.3707, 0.6331, 0.3894], ["Ge", 0.6164, 0.3798, 0.3778], ["Ge", 0.888, 0.1148, 0.3801], ["Ge", 0.6312, 0.883, 0.381], ["Ge", 0.8718, 0.6194, 0.3875], ["Ge", 0.0029, 0.2473, 0.3378], ["Ge", 0.2488, 0.9971, 0.3424], ["Ge", 0.9977, 0.7444, 0.3413], ["Ge", 0.2516, 0.5078, 0.3411], ["Ge", 0.4952, 0.2474, 0.3382], ["Ge", 0.7548, 0.0013, 0.3375], ["Ge", 0.4978, 0.7516, 0.3418], ["Ge", 0.7501, 0.5044, 0.3395], ["Ge", 0.125, 0.125, 0.2967], ["Ge", 0.375, 0.375, 0.2967], ["Ge", 0.125, 0.625, 0.2967], ["Ge", 0.375, 0.875, 0.2967], ["Ge", 0.625, 0.125, 0.2967], ["Ge", 0.875, 0.375, 0.2967], ["Ge", 0.625, 0.625, 0.2967], ["Ge", 0.875, 0.875, 0.2967], ["Ge", 0.0, 0.0, 0.2543], ["Ge", 0.25, 0.25, 0.2543], ["Ge", 0.0, 0.5, 0.2543], ["Ge", 0.25, 0.75, 0.2543], ["Ge", 0.5, 0.0, 0.2543], ["Ge", 0.75, 0.25, 0.2543], ["Ge", 0.5, 0.5, 0.2543], ["Ge", 0.75, 0.75, 0.2543], ["Ge", 0.125, 0.375, 0.2119], ["Ge", 0.375, 0.125, 0.2119], ["Ge", 0.125, 0.875, 0.2119], ["Ge", 0.375, 0.625, 0.2119], ["Ge", 0.625, 0.375, 0.2119], ["Ge", 0.875, 0.125, 0.2119], ["Ge", 0.625, 0.875, 0.2119], ["Ge", 0.875, 0.625, 0.2119], ["Ge", 0.0, 0.25, 0.1695], ["Ge", 0.25, 0.0, 0.1695], ["Ge", 0.0, 0.75, 0.1695], ["Ge", 0.25, 0.5, 0.1695], ["Ge", 0.5, 0.25, 0.1695], ["Ge", 0.75, 0.0, 0.1695], ["Ge", 0.5, 0.75, 0.1695], ["Ge", 0.75, 0.5, 0.1695], ["Ge", 0.125, 0.125, 0.1272], ["Ge", 0.375, 0.375, 0.1272], ["Ge", 0.125, 0.625, 0.1272], ["Ge", 0.375, 0.875, 0.1272], ["Ge", 0.625, 0.125, 0.1272], ["Ge", 0.875, 0.375, 0.1272], ["Ge", 0.625, 0.625, 0.1272], ["Ge", 0.875, 0.875, 0.1272], ["Ge", 0.9891, 0.0095, 0.0853], ["Ge", 0.2546, 0.247, 0.0824], ["Ge", 0.006, 0.4885, 0.085], ["Ge", 0.2501, 0.751, 0.0852], ["Ge", 0.5065, 0.9963, 0.0813], ["Ge", 0.7498, 0.2505, 0.0815], ["Ge", 0.5005, 0.5052, 0.0831], ["Ge", 0.7492, 0.7483, 0.0852], ["Ge", 0.1325, 0.3746, 0.0384], ["Ge", 0.3803, 0.119, 0.0371], ["Ge", 0.1166, 0.8801, 0.0489], ["Ge", 0.3798, 0.6385, 0.0399], ["Ge", 0.6237, 0.3785, 0.0388], ["Ge", 0.8741, 0.1279, 0.0353], ["Ge", 0.6364, 0.8697, 0.0374], ["Ge", 0.8695, 0.6099, 0.0478], ["Ge", 0.0346, 0.2241, 0.9956], ["Ge", 0.2313, 0.9922, 0.0015], ["Ge", 0.9968, 0.7396, 0.0135], ["Ge", 0.2731, 0.5008, 0.9976], ["Ge", 0.4722, 0.2828, 0.9968], ["Ge", 0.7479, 0.9977, 0.9907], ["Ge", 0.5209, 0.7415, 0.9916], ["Ge", 0.7301, 0.5286, 0.9982], ["O", 0.1933, 0.7362, 0.6509], ["O", 0.9848, 0.2597, 0.5169], ["Sr", 0.0407, 0.7505, 0.8373], ["O", 0.4868, 0.2057, 0.5391], ["O", 0.7141, 0.1599, 0.717], ["Sr", 0.5671, 0.5925, 0.7115], ["O", 0.6075, 0.7103, 0.6076], ["O", 0.0569, 0.8032, 0.922], ["O", 0.1947, 0.2356, 0.4647], ["O", 0.1938, 0.5481, 0.5821], ["Sr", 0.8362, 0.0949, 0.5108], ["Ta", 0.5864, 0.7957, 0.8878], ["Ta", 0.1186, 0.3334, 0.5016], ["O", 0.8532, 0.3659, 0.7856], ["O", 0.5174, 0.5285, 0.6409], ["Ta", 0.849, 0.5473, 0.7828], ["O", 0.5515, 0.1828, 0.8765], ["Ta", 0.1978, 0.734, 0.942], ["O", 0.2381, 0.7055, 0.8863], ["Ta", 0.4807, 0.3493, 0.6467], ["O", 0.144, 0.3376, 0.655], ["Ta", 0.7603, 0.5719, 0.896], ["O", 0.8218, 0.1591, 0.8588], ["Sr", 0.1412, 0.9735, 0.5385], ["Ta", 0.7107, 0.0172, 0.6962], ["Ta", 0.6405, 0.0967, 0.8349], ["O", 0.0189, 0.2837, 0.9495], ["Ta", 0.8848, 0.8244, 0.9222], ["O", 0.4847, 0.5826, 0.5534], ["O", 0.021, 0.0194, 0.476], ["O", 0.0106, 0.4129, 0.5941], ["O", 0.4526, 0.8832, 0.6114], ["O", 0.6286, 0.934, 0.6493], ["Ta", 0.6212, 0.8728, 0.5921], ["O", 0.0221, 0.4564, 0.4743], ["O", 0.292, 0.9574, 0.6727], ["O", 0.7896, 0.5234, 0.9493], ["O", 0.5436, 0.3817, 0.6968], ["Ta", 0.4332, 0.8845, 0.4995], ["O", 0.6411, 0.0302, 0.5708], ["O", 0.6876, 0.7989, 0.8426], ["O", 0.2335, 0.7425, 0.8066], ["O", 0.0902, 0.9104, 0.7196], ["Ta", 0.5218, 0.0987, 0.9255], ["O", 0.9087, 0.9119, 0.8725], ["O", 0.6087, 0.0493, 0.9717], ["O", 0.5406, 0.5075, 0.4741], ["Ta", 0.6032, 0.1978, 0.5748], ["Sr", 0.8573, 0.4262, 0.5426], ["O", 0.1383, 0.1013, 0.9792], ["O", 0.4536, 0.3398, 0.8029], ["O", 0.7786, 0.527, 0.6105], ["O", 0.8187, 0.9699, 0.9441], ["O", 0.4512, 0.7764, 0.6924], ["Ta", 0.915, 0.9524, 0.6166], ["Sr", 0.1765, 0.2039, 0.9126], ["O", 0.3994, 0.5925, 0.7871], ["Ta", 0.17, 0.3912, 0.5992], ["O", 0.315, 0.8867, 0.4561], ["Ta", 0.1456, 0.6307, 0.5241], ["O", 0.3789, 0.3696, 0.4423], ["O", 0.0734, 0.0845, 0.8685], ["O", 0.9726, 0.82, 0.6484], ["Sr", 0.9696, 0.6252, 0.6146], ["O", 0.7729, 0.9171, 0.7356], ["O", 0.6084, 0.7726, 0.7674], ["O", 0.7396, 0.2474, 0.5496], ["O", 0.3611, 0.2537, 0.6812], ["O", 0.7902, 0.8522, 0.5969], ["O", 0.5326, 0.0076, 0.7106], ["O", 0.8545, 0.8805, 0.4445], ["O", 0.5752, 0.3769, 0.5906], ["O", 0.4545, 0.7772, 0.851], ["O", 0.2175, 0.4784, 0.5083], ["O", 0.0935, 0.983, 0.6224], ["O", 0.2786, 0.5828, 0.9518], ["O", 0.5307, 0.0465, 0.8003], ["O", 0.0712, 0.3472, 0.7359], ["O", 0.9932, 0.6211, 0.5402], ["Ta", 0.6259, 0.5464, 0.5947], ["O", 0.8621, 0.7204, 0.7909], ["O", 0.2975, 0.4016, 0.738], ["Ta", 0.1372, 0.8788, 0.6648], ["O", 0.5367, 0.9889, 0.4727], ["O", 0.328, 0.5004, 0.851], ["O", 0.2625, 0.8687, 0.9666], ["O", 0.3663, 0.0798, 0.9289], ["O", 0.2064, 0.7605, 0.5495], ["O", 0.7341, 0.3934, 0.8887], ["O", 0.6717, 0.2486, 0.8138], ["Sr", 0.5287, 0.221, 0.7432], ["O", 0.014, 0.5238, 0.7877], ["Ta", 0.5754, 0.6479, 0.5071], ["O", 0.5989, 0.606, 0.8862], ["Ta", 0.4538, 0.9175, 0.6679], ["O", 0.8439, 0.3486, 0.4394], ["O", 0.2481, 0.0023, 0.7817], ["O", 0.7281, 0.7499, 0.9194], ["Ta", 0.0348, 0.3421, 0.7891], ["O", 0.7636, 0.554, 0.7379], ["O", 0.8927, 0.7844, 0.9777], ["Sr", 0.3548, 0.6786, 0.6053], ["O", 0.1982, 0.2944, 0.5534], ["O", 0.8993, 0.6643, 0.8882], ["O", 0.5024, 0.7881, 0.9405], ["O", 0.8347, 0.0416, 0.6553], ["O", 0.5692, 0.8161, 0.5359], ["O", 0.5488, 0.1987, 0.6317], ["O", 0.3537, 0.3738, 0.9807], ["Ta", 0.9468, 0.048, 0.8401], ["Ta", 0.1089, 0.0277, 0.7601], ["Ta", 0.8094, 0.3274, 0.8427], ["Ta", 0.2123, 0.2916, 0.7026], ["O", 0.6959, 0.5711, 0.5382], ["O", 0.6792, 0.7152, 0.4664], ["O", 0.1625, 0.1431, 0.7209], ["O", 0.5929, 0.9704, 0.8873], ["O", 0.5276, 0.2597, 0.9473], ["O", 0.7777, 0.5208, 0.8346], ["O", 0.4247, 0.714, 0.4893], ["O", 0.0161, 0.1625, 0.7907], ["O", 0.0074, 0.941, 0.7993], ["O", 0.9709, 0.3381, 0.8488], ["Ta", 0.3333, 0.4372, 0.7925], ["O", 0.6698, 0.1513, 0.4413], ["O", 0.1056, 0.6663, 0.9848], ["O", 0.3513, 0.9627, 0.5357], ["O", 0.9395, 0.0112, 0.5658], ["O", 0.1894, 0.3553, 0.8095], ["O", 0.3398, 0.3923, 0.6173], ["O", 0.1527, 0.6946, 0.4694], ["Sr", 0.5154, 0.3952, 0.8747], ["Ta", 0.3332, 0.6676, 0.84], ["Sr", 0.4162, 0.8729, 0.77], ["O", 0.6014, 0.6087, 0.9865], ["Ta", 0.7411, 0.836, 0.7875], ["Sr", 0.4112, 0.3947, 0.529], ["O", 0.7647, 0.9944, 0.8125]]}, "definitions": "The barrier for holes is the channel's valence edge less the insulator's, and that for electrons is the insulator's conduction edge less the channel's. By our own rule, the glass's valence edge passes over one filled level for every 20 anions, which in oxides usually puts it 0.2 to 0.7 eV under the highest, and with nitrogen can put it further. Its conduction edge passes over up to as many empty levels that are spread over fewer than ten atoms.", "run_times": ["r²SCAN and HSE06 on the channel's crystal in our DFT code (8 atoms): 44 s on 16 vCPUs (Intel Xeon).", "melt, quench and vibrations of the glass with PET-MAD, 6 runs (97 atoms): 880 to 2,720 s each on 4 vCPUs (AMD EPYC, Intel Xeon).", "r²SCAN relaxation of the glass in our DFT code, 6 runs (97 atoms): 278 to 784 s each on 16 vCPUs (AMD EPYC, Intel Xeon).", "levels of the glass in our DFT code, once with HSE06 and twice with dielectric-dependent PBE0, 6 runs (97 atoms): 227 to 385 s each on 16 vCPUs (AMD EPYC, Intel Xeon).", "melt and quench of the insulator on the channel with PET-MAD, 10 runs (226 atoms): 531 to 2,724 s each on 16 vCPUs (AMD EPYC, Intel Xeon).", "r²SCAN relaxation of the stack in our DFT code, 10 runs (226 atoms): 193 to 867 s each on 16 vCPUs (AMD EPYC, Intel Xeon)."]}